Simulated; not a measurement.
{"material": "amorphous SiO₂/largely crystalline HfO₂ with an oxide layer of 75% B and 25% Nb", "family": "dipole layers between amorphous silica and largely crystalline hafnia", "design": {"dopant": "Nb", "codopant": "B", "share": 75}, "added_cations_1e14_per_cm2": {"B": 5.44, "Nb": 1.81}, "method": "Learned potentials made this structure. NEP89 quenched the two films, and PET-MAD relaxed them, and then, with every mass set to 25 u, melted the middle of the stack at 5000 K, held it at 3200 K for 4.5 ps, cooled it to 1400 K in 9 ps and then to 100 K, and relaxed it. r²SCAN at 500 eV (PAW, Γ point, dipole correction) then relaxed it for up to 12 steps, towards 0.12 eV/Å. Atoms tagged 0 stayed where the potentials put them, and those tagged 2 moved as one body. The undoped stacks' and crystalline oxides' values were calculated beforehand in the DFT code, with the same PAW files. A threshold shift is the vacuum step of a blank, which is the same stack with a layer of HfO₂, less this stack's.", "check_against_measurements": "This method missed its check: for six elements, differences between mean shifts were 0.32 V off, where 0.25 was allowed and predicting no change gives 0.44. That supports a large change's direction, and not its size. The other quantities are unchecked. No measured shift was compared for B. No measured shift was compared for Nb.", "limits": "There is no silicon channel, gate metal or fixed charge, and the layer was put at the interface by hand. The potentials have no explicit long-range electrostatics. PET-MAD's energies favour large dipoles more than r²SCAN's do, so it probably exaggerates differences between layers. The slab's free faces can set its gap. The melt's height is fixed by an assumed volume for each oxide, which the added thickness mostly repeats.", "note": "This is one small glass. Its step scatters from glass to glass by 0.6 to 1.2 V, depending on the layer, so only the mean of many is a prediction. A state's shares are as the DFT code divides it among the atoms, and another division would give other shares.", "zero_of_the_shifts": "The blank only adds HfO₂ to HfO₂, which should shift nothing, yet its vacuum step lies 0.26 ± 0.05 V from that of the stack with no layer, for an unknown cause. So the zero of these shifts is unsure by about that much, and those from the blank were mostly more negative than the measured ones. This layer's mean shift is negative from the blank and positive from the stack with no layer, so the calculation doesn't show which way it moves a threshold.", "threshold_shift_of_all_cells_V": {"mean": -0.099, "standard_error": 0.079, "cells": 126, "mean_from_the_stack_with_no_layer": 0.168}, "r2SCAN": {"vacuum_step_hafnia_less_silica_eV": -0.751, "slab_gap_eV": 2.778, "highest_filled_state_shares": {"O": 0.95, "Si": 0.0, "Hf": 0.05, "B": 0.0, "Nb": 0.0}, "lowest_empty_state_shares": {"O": 0.33, "Si": 0.01, "Hf": 0.01, "B": 0.01, "Nb": 0.64}, "threshold_shift_V": -1.026, "largest_force_left_eV_per_angstrom": 0.119, "dopants": {"B": {"effective_coordination_number": 2.97, "oxygen_bond_angstrom": 1.371, "share_of_its_oxygens_on_Si": 0.18, "share_of_its_oxygens_on_Hf": 0.65}, "Nb": {"effective_coordination_number": 4.69, "oxygen_bond_angstrom": 1.905, "share_of_its_oxygens_on_Si": 0.33, "share_of_its_oxygens_on_Hf": 0.33}}, "Si_O_Si_bridges": 44, "oxygens_on_one_Si": 8, "O_O_bonds": 0}, "structure_from_the_learned_potentials": {"cell_angstrom": [10.5, 10.5, 29.0], "elements": "O O Si O Si Si Si O O O O Si O O O O O O O Si O Si O Si O Si Si O O Si O Si O O O O O Si O O Si O Si Si O O Si O O O O Si Si O O O Si O Si O O O O O O O O Si O Si Si O O O O O Hf O O Hf Hf Hf O O Hf O O O O O Hf O O Hf Hf Hf Hf O O O O O Hf O Hf O O O Hf O O O O O O O Hf Hf Hf Hf Hf O Hf Hf O O O O O O Hf O O Hf O O O Hf O O Hf O O O B O B O O O O O O O O O Nb O B B O B Nb O B O", "tags": "1010111001001001011010101001001001000011101110100000010011100111011000101121211111112112222112121211112112212112222211111121211111112111122111111111111111111111111111", "positions_angstrom": [[3.717, 1.217, 9.778], [4.858, 1.587, 7.475], [5.057, 7.002, 9.323], [4.294, 5.002, 6.553], [1.086, 3.647, 11.035], [3.191, 1.493, 11.271], [2.303, 7.517, 14.018], [9.667, 4.363, 5.958], [8.791, 8.791, 8.101], [1.721, 2.15, 11.103], [9.619, 6.216, 7.621], [8.195, 3.984, 6.579], [4.316, 6.369, 10.61], [8.882, 0.385, 5.007], [7.023, 5.058, 6.222], [10.341, 3.704, 9.988], [2.601, 3.229, 5.742], [3.288, 0.098, 12.067], [7.968, 2.536, 10.462], [2.325, 1.642, 5.843], [6.809, 2.821, 16.313], [7.65, 1.052, 5.852], [5.455, 8.958, 12.278], [9.894, 7.629, 8.358], [1.898, 9.277, 17.382], [5.708, 5.776, 6.81], [1.197, 8.036, 6.082], [9.564, 6.141, 12.413], [0.794, 8.129, 7.679], [0.125, 5.529, 6.527], [5.926, 8.293, 9.786], [8.999, 10.402, 8.107], [2.305, 1.253, 7.446], [2.475, 6.657, 12.637], [0.942, 1.291, 5.1], [7.701, 0.554, 7.404], [5.988, 5.991, 8.398], [3.509, 1.893, 8.352], [7.207, 10.385, 10.992], [7.759, 7.752, 11.486], [3.276, 5.675, 11.635], [0.524, 9.231, 5.229], [6.61, 8.864, 11.141], [4.285, 9.772, 13.057], [0.567, 3.939, 12.527], [8.339, 3.732, 8.175], [9.959, 4.852, 13.3], [3.242, 3.494, 8.362], [4.696, 9.592, 6.919], [5.389, 7.23, 6.149], [7.774, 2.646, 5.8], [4.857, 0.524, 6.217], [4.173, 8.086, 6.826], [8.222, 5.244, 10.379], [3.883, 7.493, 8.32], [3.593, 0.827, 5.234], [8.713, 3.817, 9.745], [3.368, 8.749, 13.879], [8.841, 6.616, 11.037], [1.544, 5.079, 7.187], [6.196, 0.616, 5.319], [9.262, 1.103, 12.198], [2.238, 4.766, 10.771], [9.874, 7.296, 9.963], [0.556, 6.672, 5.461], [9.296, 0.452, 9.59], [0.009, 5.069, 14.772], [10.387, 0.167, 5.586], [2.803, 8.039, 5.966], [2.924, 4.26, 6.957], [8.395, 0.994, 10.817], [10.269, 0.291, 7.197], [4.993, 2.73, 20.678], [8.319, 0.971, 21.251], [6.041, 4.47, 22.17], [3.546, 1.476, 19.113], [1.766, 6.216, 23.147], [4.945, 6.238, 20.737], [1.245, 1.973, 17.252], [1.363, 5.794, 19.384], [6.344, 6.008, 17.692], [5.335, 2.504, 18.541], [7.956, 7.489, 17.28], [8.492, 7.758, 21.194], [9.451, 0.967, 22.924], [7.577, 9.457, 16.126], [3.067, 4.35, 19.513], [6.039, 0.969, 22.177], [8.237, 2.717, 23.271], [3.096, 7.968, 23.108], [6.929, 6.222, 21.551], [2.798, 0.399, 15.577], [5.031, 4.4, 17.655], [1.766, 9.713, 23.15], [4.044, 8.005, 21.226], [6.93, 2.718, 21.552], [1.857, 2.734, 19.149], [8.235, 6.212, 23.267], [9.413, 2.17, 18.697], [7.036, 3.239, 19.502], [9.186, 7.816, 15.262], [3.199, 8.456, 19.357], [9.453, 4.468, 22.912], [10.169, 10.392, 18.074], [3.376, 5.167, 16.54], [3.092, 0.965, 23.098], [0.015, 2.709, 22.208], [0.41, 7.935, 19.653], [6.93, 9.719, 21.555], [8.475, 4.458, 21.163], [2.431, 6.257, 21.198], [8.235, 9.713, 23.277], [0.014, 6.215, 22.211], [0.013, 9.713, 22.22], [6.039, 7.969, 22.178], [0.726, 4.462, 23.984], [4.011, 4.503, 21.3], [4.026, 0.977, 21.295], [6.532, 9.546, 17.849], [8.952, 4.072, 19.221], [0.964, 0.237, 16.294], [0.733, 1.02, 19.765], [9.451, 7.968, 22.92], [8.912, 7.615, 19.229], [3.094, 4.469, 23.096], [9.134, 2.976, 15.9], [2.679, 3.881, 15.246], [2.486, 9.836, 21.245], [7.633, 9.263, 19.495], [2.648, 6.853, 15.452], [0.838, 3.562, 15.869], [5.018, 9.75, 20.722], [0.726, 0.968, 23.993], [3.651, 8.061, 17.361], [5.486, 7.855, 18.321], [0.745, 7.969, 14.044], [0.448, 1.837, 14.656], [1.765, 2.714, 23.145], [0.725, 7.962, 23.992], [7.377, 6.171, 19.496], [1.476, 9.549, 19.384], [0.464, 4.025, 19.929], [10.237, 9.899, 14.961], [2.544, 2.619, 21.293], [4.579, 3.54, 12.792], [5.052, 0.362, 14.02], [10.149, 1.058, 18.845], [2.683, 6.447, 17.987], [4.618, 1.674, 16.403], [6.332, 0.883, 18.364], [4.224, 4.817, 12.64], [4.949, 6.553, 16.337], [5.458, 3.253, 13.827], [4.594, 9.846, 16.788], [7.616, 1.192, 14.401], [8.733, 3.71, 13.348], [9.241, 1.972, 13.901], [4.192, 2.535, 11.982], [8.012, 3.46, 16.485], [8.256, 8.294, 16.143], [7.974, 4.578, 17.302], [10.22, 8.563, 14.725], [5.9, 1.825, 14.905], [1.507, 4.417, 17.556], [3.942, 0.445, 16.256], [9.883, 5.882, 18.736]]}, "structure_after_r2SCAN": {"cell_angstrom": [10.5, 10.5, 29.0], "elements": "O O Si O Si Si Si O O O O Si O O O O O O O Si O Si O Si O Si Si O O Si O Si O O O O O Si O O Si O Si Si O O Si O O O O Si Si O O O Si O Si O O O O O O O O Si O Si Si O O O O O Hf O O Hf Hf Hf O O Hf O O O O O Hf O O Hf Hf Hf Hf O O O O O Hf O Hf O O O Hf O O O O O O O Hf Hf Hf Hf Hf O Hf Hf O O O O O O Hf O O Hf O O O Hf O O Hf O O O B O B O O O O O O O O O Nb O B B O B Nb O B O", "tags": "1010111001001001011010101001001001000011101110100000010011100111011000101121211111112112222112121211112112212112222211111121211111112111122111111111111111111111111111", "positions_angstrom": [[3.713, 1.219, 9.774], [4.858, 1.587, 7.475], [5.061, 7.005, 9.319], [4.294, 5.002, 6.553], [1.09, 3.668, 11.014], [3.173, 1.494, 11.264], [2.278, 7.502, 13.971], [9.667, 4.363, 5.958], [8.791, 8.791, 8.101], [1.712, 2.167, 11.084], [9.619, 6.216, 7.621], [8.195, 3.984, 6.579], [4.332, 6.365, 10.601], [8.882, 0.385, 5.007], [7.023, 5.058, 6.222], [10.334, 3.718, 9.979], [2.601, 3.229, 5.742], [3.24, 0.091, 12.047], [7.964, 2.535, 10.449], [2.325, 1.642, 5.843], [6.784, 2.768, 16.301], [7.65, 1.052, 5.852], [5.433, 8.976, 12.236], [9.894, 7.629, 8.358], [1.872, 9.268, 17.348], [5.708, 5.776, 6.81], [1.197, 8.036, 6.082], [9.544, 6.151, 12.402], [0.794, 8.129, 7.679], [0.125, 5.529, 6.527], [5.926, 8.305, 9.758], [8.999, 10.402, 8.107], [2.305, 1.253, 7.446], [2.448, 6.653, 12.583], [0.942, 1.291, 5.1], [7.701, 0.554, 7.404], [5.988, 5.991, 8.398], [3.509, 1.893, 8.352], [7.203, 10.393, 10.965], [7.741, 7.76, 11.464], [3.27, 5.672, 11.605], [0.524, 9.231, 5.229], [6.601, 8.878, 11.117], [4.252, 9.767, 13.024], [0.602, 3.993, 12.508], [8.339, 3.732, 8.175], [9.956, 4.859, 13.275], [3.242, 3.494, 8.362], [4.696, 9.592, 6.919], [5.389, 7.23, 6.149], [7.774, 2.646, 5.8], [4.857, 0.524, 6.217], [4.173, 8.086, 6.826], [8.209, 5.252, 10.367], [3.883, 7.493, 8.32], [3.593, 0.827, 5.234], [8.707, 3.822, 9.746], [3.36, 8.721, 13.839], [8.828, 6.624, 11.027], [1.544, 5.079, 7.187], [6.196, 0.616, 5.319], [9.28, 1.096, 12.167], [2.245, 4.774, 10.713], [9.872, 7.297, 9.959], [0.556, 6.672, 5.461], [9.306, 0.453, 9.582], [-0.022, 5.065, 14.755], [10.387, 0.167, 5.586], [2.803, 8.039, 5.966], [2.924, 4.26, 6.957], [8.4, 0.996, 10.804], [10.269, 0.291, 7.197], [4.95, 2.699, 20.625], [8.279, 0.942, 21.191], [5.99, 4.44, 22.116], [3.496, 1.446, 19.063], [1.716, 6.186, 23.093], [4.902, 6.206, 20.678], [1.212, 1.955, 17.206], [1.321, 5.777, 19.331], [6.322, 5.99, 17.63], [5.296, 2.485, 18.491], [7.936, 7.482, 17.217], [8.447, 7.715, 21.14], [9.401, 0.938, 22.871], [7.531, 9.457, 16.071], [3.035, 4.322, 19.439], [5.989, 0.94, 22.123], [8.187, 2.687, 23.217], [3.045, 7.938, 23.054], [6.878, 6.192, 21.498], [2.77, 0.371, 15.539], [5.017, 4.38, 17.593], [1.716, 9.684, 23.096], [4.003, 7.969, 21.185], [6.879, 2.689, 21.498], [1.81, 2.71, 19.113], [8.185, 6.182, 23.213], [9.382, 2.153, 18.626], [6.999, 3.205, 19.447], [9.15, 7.83, 15.19], [3.153, 8.426, 19.318], [9.403, 4.438, 22.858], [10.134, 10.365, 18.034], [3.348, 5.159, 16.512], [3.041, 0.936, 23.044], [-0.036, 2.68, 22.154], [0.372, 7.917, 19.61], [6.879, 9.69, 21.501], [8.424, 4.429, 21.108], [2.392, 6.219, 21.147], [8.184, 9.684, 23.224], [-0.037, 6.185, 22.157], [-0.037, 9.684, 22.166], [5.988, 7.94, 22.125], [0.676, 4.433, 23.93], [3.964, 4.472, 21.247], [3.978, 0.945, 21.245], [6.493, 9.528, 17.808], [8.911, 4.053, 19.169], [0.94, 0.223, 16.256], [0.688, 1.007, 19.726], [9.401, 7.938, 22.866], [8.877, 7.596, 19.179], [3.043, 4.44, 23.042], [9.102, 2.953, 15.828], [2.654, 3.866, 15.218], [2.439, 9.81, 21.197], [7.58, 9.232, 19.455], [2.609, 6.817, 15.39], [0.82, 3.557, 15.838], [4.971, 9.717, 20.679], [0.676, 0.938, 23.94], [3.614, 8.055, 17.338], [5.457, 7.834, 18.277], [0.729, 7.985, 13.99], [0.453, 1.836, 14.603], [1.715, 2.685, 23.091], [0.674, 7.932, 23.938], [7.332, 6.14, 19.434], [1.433, 9.531, 19.346], [0.424, 4.009, 19.886], [10.214, 9.911, 14.903], [2.503, 2.598, 21.242], [4.576, 3.532, 12.775], [5.013, 0.362, 13.982], [10.108, 1.038, 18.8], [2.622, 6.441, 17.931], [4.597, 1.645, 16.342], [6.265, 0.848, 18.344], [4.207, 4.805, 12.608], [4.908, 6.542, 16.299], [5.469, 3.26, 13.799], [4.576, 9.816, 16.729], [7.598, 1.19, 14.337], [8.754, 3.694, 13.275], [9.246, 1.968, 13.871], [4.187, 2.515, 11.979], [7.984, 3.427, 16.435], [8.222, 8.301, 16.081], [7.96, 4.558, 17.229], [10.194, 8.574, 14.665], [5.897, 1.805, 14.859], [1.438, 4.42, 17.516], [3.922, 0.418, 16.208], [9.836, 5.862, 18.706]]}, "run_times": ["melt and quench of 2 cells with the learned potential PET-MAD, 64 runs (166 atoms): 2,622 to 7,358 s each on 4 vCPUs (AMD EPYC, Intel Xeon).", "r²SCAN relaxation, 128 runs (166 atoms): 108 to 1,376 s each on 16 vCPUs (AMD EPYC, Intel Xeon).", "HSE06 single point, 4 runs (166 atoms): 600 to 848 s each on 16 vCPUs (AMD EPYC, Intel Xeon)."]}